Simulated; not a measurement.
{"formula": "Y3Sc2Al3O12", "space_group": "Ia-3d", "property": "a calculation that gave no result", "of": "the band gap as a Kohn–Sham gap plus an explicit derivative discontinuity", "method": {"name": "the GLLB-SC potential, starting from the crystal as relaxed in r²SCAN", "program": "GPAW 26.7.0", "in_general": "Kuisma and colleagues' potential (2010) models exact exchange, and jumps when an electron is added. It runs self-consistently on the ground state's structure, in any antiferromagnetic order, without spin–orbit coupling. Against measured gaps (Tran and Blaha's list, 2017), at measured cells, ours err by 0.35 eV without bias for 29 common s–p semiconductors. They average 0.8 eV too high for 19 wide-gap insulators, and 0.9 too low for four copper(I) compounds. GPAW gives the levels and the discontinuity, and our own scripts find the band edges. Any check in JDFTx uses pseudopotentials from an atomic solver of our own, since it can't read GPAW's files."}, "notes": ["Its times may leave out other runs that it had begun."], "structure": {"cell": {"a": 12.333}, "sites": [["Y", "24c", 0.125, 0, 0.25], ["Sc", "16a", 0, 0, 0], ["Al", "24d", 0.375, 0, 0.25], ["O", "96h", 0.0315, 0.0568, 0.6568]], "relaxed_in": "r²SCAN", "starting_structure": "a calculated one from the Materials Project"}, "notes_on_the_results": {"notes": ["It was stopped before it finished."]}, "run_times": {"this_calculation": ["GPAW, GLLB-SC ground state and band-edge search, unfinished (80 atoms, 3×3×3 k-mesh): 6.0 h on 16 vCPUs (AMD EPYC)."]}}